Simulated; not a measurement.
{"property": "capture of carriers at a defect's level", "host": "polar orthorhombic HfO₂", "formula": "HfO2", "space_group": "Pca2_1", "defect": "Ta on a site of Hf", "symbol": "Ta_Hf", "level": "(-3/-4)", "series": ["Capture at the levels of Ta_Hf in polar orthorhombic HfO₂", "Capture at the (-3/-4) level of Ta_Hf in polar orthorhombic HfO₂, alone and with a neighbouring defect", "Capture at the (-3/-4) level of defects on a site of Hf in polar orthorhombic HfO₂", "Capture at the (-3/-4) level of Ta on a cation's site, in several hosts"], "method": "Every value is calculated by DFT, and not measured, in our plane-wave PAW DFT code. Each is under its method's name: the screened hybrid HSE06; DD-r²SCAN, which is r²SCAN with a share of 1/ε∞ = 0.212 of unscreened exact exchange; the middle-range hybrid HISS; or plain r²SCAN, whose gap is too narrow. The cell has 144 sites, on r²SCAN's lattice, with one mean-value k-point and smooth cutoffs centred on 510 eV (HSE06 and HISS) and 540 eV (DD-r²SCAN and r²SCAN). Each charge's start came from a search of many sites, shapes and spins in r²SCAN and HSE06, on an earlier build. HSE06 relaxed those starts. To find two states that a downhill path joins, one charge's structure is then given the other charge and relaxed. Each method relaxed both states at those spins, and followed each along the line through the minima, with closed shells kept unpolarised. Lower electronic states were searched for at both minima's structures, and not at the other points. The points take a looser SCF tolerance than the default, which moved a test's energy by under 0.2 meV. Where the carrier leaves its orbital on the defect, the difference of the two curves is extended as a straight line. Levels have Kumagai and Oba's correction (Phys. Rev. B 89, 195205), and count from that method's own band edges. The ions beyond the cell are added, as a second vibration that a point charge displaces, to the relaxation energies, Huang–Rhys factors, light, barriers and cross-sections. Cross-sections follow Alkauskas, Yan and Van de Walle (Phys. Rev. B 90, 075202), on each method's anharmonic curves. All take HSE06's electron–phonon coupling with the bands within 26 meV of the edge, uncorrected for the cell's charge, and a point charge's Sommerfeld factor at HSE06's harmonic mean mass. That analysis is by our own code. There is no spin–orbit coupling, dispersion term, vibrational entropy or narrowing of the gap by vibrations.", "lab_check": {"result": "This kind missed most of the marks that were set before it was compared with measurements. Only its levels passed. The figures are HSE06's, mostly for Si, Ge and GaN, and no gate oxide or silicon nitride was checked.", "levels": "Passed in HSE06 and DD-r²SCAN, and missed in the other two. 55 of 57 were found, and missed by 0.13 eV on average (10% of the gap), and by up to 0.67. DD-r²SCAN's missed by 0.13, HISS's by 0.18 and r²SCAN's by 0.28. Differences within a host missed by 0.14 eV, which is 90% of their mean size, though those over 0.2 eV had the right sign in 93% of pairs. The only three in oxides (Ga₂O₃ and ZnO) were all about 0.4 eV too shallow (34 to 71% of their depth). HSE06's gaps of GaN and AlN are 8% too narrow, and the other hybrids' 5 to 16% too wide. Oxides' gaps may be further off.", "relaxation_energies": "Missed. 20 were too large by 0.17 eV on average (53% of the measured mean), as an offset and not a factor, and the other hybrids' were larger still. In GaN about 0.07 eV of that comes from how the measured ones are defined. Changes within a host were good to 28%, and those over 0.1 eV had the right sign in 96% of pairs. Ten phonon energies were 37% too low, largely as they leave out the ions beyond the cell.", "light": "Missed. All 16 energies were too low, by 0.45 eV on average (17%; DD-r²SCAN's missed by 12% and HISS's by 11%) and by up to 1.3 in ZnO, though changes over 0.2 eV within a host all had the right sign. Ten widths in GaN were within 11% on average, but their order was unreliable.", "cross_sections": "Missed badly. 30 of 44 got a value. The 16 that release under three times their relaxation energy were off by a median factor of 10, and by up to 10⁵. The other 14 were off by a median factor of about 6,000, and by up to 10¹⁰ or more, nearly all too low, as were all 7 at attractive centres.", "barriers": "Missed. The cross-sections' own had a value for only 11, which missed by 0.02 eV on average, or as much as their size. Of the 16 classical barriers on the curves, 8 were under 0.1 eV, and the rest were 0.12 to 2.3 eV. So a high barrier or a small cross-section here doesn't show that the real capture is slow."}, "known_error": "A random sample, of 69 levels of 25 defects, was repeated in HSE06 in a cell about twice as large, at one k-point. In gaps over 2 eV the levels moved by 0.3% of the gap on average, the relaxation energies by 1.5% of their mean and the barriers by 5% of theirs. In narrower gaps those were 1.3%, 7% and 27%, the last mostly in a few cases. Cross-sections typically moved under twofold, but at worst by over 10⁵ (in Ge). By the later, fuller set of those repeats, about one in nine distances between the minima, and one in seven Huang–Rhys factors, moved by 10% or more. Searching 26 crossings in all coordinates changed their barriers by about 20% of their mean, and lowered 5 by over 0.1 eV. In a small cell, VASP's HSE06 repeated 172 sums of the two relaxation energies to 0.3% of their mean in the wider gaps, and to 0.5% in the narrower. In one more it ended in another electronic state, and was 55% higher. A barrier that rests on an extended curve is rough. Searching 61 defects again, with three times the random moves, found a lower state at 7 of their 183 stable charges (4%).", "definitions": "Q is the mass-weighted distance along the straight line from the higher charge's minimum (x = 0) to the lower's (x = 1). A charge's relaxation energy is its energy at the other's structure above its own minimum. Its phonon energy is from the cell's curvature along Q about that minimum, and its Huang–Rhys factor counts the phonons in its relaxation. A barrier on the curves is the least classical energy at which the two states meet, with the carrier at its band's edge. Tunnelling or a crossing off the line can make a real activation energy far lower, and a repulsive centre's field adds to it. Marcus's is (released − λ)²/4λ, for the mean relaxation energy λ, where the two are within twofold. A capture is inverted if it releases more than the final charge's relaxation energy. Light's energies are vertical ones, between the level and that band's edge. They're given where they lie in the gap and both charges keep the carrier on the defect, and don't show that it glows. A width is at half height, for a Gaussian. It takes one vibration along the line for all those in the cell, and so is narrower than they would give wherever soft and stiff ones both take part. A cross-section is for direct capture by many phonons alone, into one final structure, and is the coefficient over √(3kT/m), with the density-of-states mass. It leaves out capture through excited or hydrogen-like states, other vibrations, Auger capture and light, so a real one can be far larger. The carrier is taken to be in its band, though many oxides trap holes by themselves. A host's atom between the sites, with an empty site beside it, has sometimes just swung aside by about 1 Å, with its bonds whole. A small v is a vacancy.", "band_gap_eV": {"HSE06": 6.09, "DD-r²SCAN": 6.88, "HISS": 6.97, "r²SCAN": 4.94}, "level_above_valence_band_eV": {"HSE06": 5.54, "DD-r²SCAN": 5.95, "HISS": 6.27, "r²SCAN": 4.7}, "distance_between_the_minima_u½Å": {"HSE06": 7.82, "DD-r²SCAN": 7.93, "HISS": 7.87, "r²SCAN": 7.65}, "longest_move_of_an_atom_Å": {"HSE06": 0.44, "DD-r²SCAN": 0.44, "HISS": 0.43, "r²SCAN": 0.44}, "part_of_each_relaxation_energy_from_ions_beyond_the_cell_eV": 0.29, "states": [{"charge": -3, "net_spin_μB": 0, "structure_in_HSE06": "One Ta lies 0.71 Å from a 7-fold site of Hf, with 6 O at 2.02 to 2.81 Å. Of the host's other atoms, these have drawn together: Hf–O from 3.42 to 2.47 Å.", "relaxation_energy_eV": {"HSE06": 1.22, "DD-r²SCAN": 1.3, "HISS": 1.33, "r²SCAN": 1.18}, "phonon_energy_meV": {"HSE06": 17, "DD-r²SCAN": 18, "HISS": 18, "r²SCAN": 17}, "Huang_Rhys_factor": {"HSE06": 58.0, "DD-r²SCAN": 61.0, "HISS": 62.0, "r²SCAN": 55.0}}, {"charge": -4, "net_spin_μB": 1, "structure_in_HSE06": "One Ta lies 0.60 Å from a 7-fold site of Hf, with 6 O at 2.10 to 2.57 Å. Of the host's other atoms, these have drawn together: O–Hf from 3.25 to 2.69 Å, Hf–O from 3.25 to 2.67 Å and Hf–O from 3.42 to 2.66 Å.", "relaxation_is_a_rough_one_from_an_extended_curve_in": "r²SCAN", "relaxation_energy_eV": {"HSE06": 0.95, "DD-r²SCAN": 0.98, "HISS": 1.01, "r²SCAN": 0.87}, "phonon_energy_meV": {"HSE06": 14, "DD-r²SCAN": 14, "HISS": 14, "r²SCAN": 14}, "Huang_Rhys_factor": {"HSE06": 50.0, "DD-r²SCAN": 52.0, "HISS": 53.0, "r²SCAN": 45.0}}], "electron_capture": {"reaction": "Ta_Hf(-3) + e⁻ → Ta_Hf(-4)", "centre": "repulsive", "energy_released_eV": {"HSE06": 0.55, "DD-r²SCAN": 0.93, "HISS": 0.7, "r²SCAN": 0.23}, "barrier_on_the_curves_eV": {"HSE06": 0.08, "DD-r²SCAN": 0.0, "HISS": 0.04}, "Marcus's_barrier_eV": {"HSE06": 0.07, "DD-r²SCAN": 0.01, "HISS": 0.05, "r²SCAN": 0.15}, "absorbed_light_that_frees_the_carrier_eV": {"HSE06": 1.77, "DD-r²SCAN": 2.22, "HISS": 2.03, "r²SCAN": 1.42}, "doubts_on_the_cross_section": "A point charge overstates the repulsion of so heavy or weakly screened a carrier.", "direct_multiphonon_cross_section_at_300_K_cm²": {"HSE06": 2.1e-20, "DD-r²SCAN": 2.7e-19, "HISS": 6.8e-20, "r²SCAN": 2.7e-22}, "its_range_among_the_hybrids_in_decades": 1.1, "in_HSE06": {"coupling_eV_per_u½Å": 0.012, "coupling_taken_at": "Ta_Hf(-4)", "Sommerfeld_factor_at_300_K": 7.3e-06, "coefficient_at_300_K_cm³_per_s": 1.8e-13, "cross_section_cm²": {"150 K": 2.4e-22, "450 K": 1.8e-19}, "its_activation_energy_near_300_K_eV": 0.15}}, "hole_capture": {"reaction": "Ta_Hf(-4) + h⁺ → Ta_Hf(-3)", "centre": "attractive", "energy_released_eV": {"HSE06": 5.54, "DD-r²SCAN": 5.95, "HISS": 6.27, "r²SCAN": 4.7}, "barrier_on_the_curves_eV": {"HSE06": "over 2.5", "DD-r²SCAN": "over 2.5", "HISS": "over 2.5", "r²SCAN": "over 2.5"}, "Marcus's_barrier_eV": {"HSE06": "over 2.5", "DD-r²SCAN": "over 2.5", "HISS": "over 2.5", "r²SCAN": "over 2.5"}, "emitted_light_eV": {"HSE06": 4.31, "DD-r²SCAN": 4.65, "HISS": 4.94, "r²SCAN": 3.52}, "its_width_at_0_K_eV": {"HSE06": 0.4, "DD-r²SCAN": 0.4, "HISS": 0.4, "r²SCAN": 0.4}, "doubts_on_the_cross_section": "In HSE06 the capture releases over three times its relaxation energy, where one vibration gives far too little, and other routes usually take over. An attractive centre often captures much faster through its hydrogen-like states.", "direct_multiphonon_cross_section_at_300_K_cm²": {"HSE06": "under 1e-24", "DD-r²SCAN": "under 1e-24", "HISS": "under 1e-24", "r²SCAN": "under 1e-24"}, "in_HSE06": {"coupling_eV_per_u½Å": 0.0089, "coupling_taken_at": "Ta_Hf(-3)", "Sommerfeld_factor_at_300_K": 41.0}}, "agreement_between_methods": {"the_level_lies": {"in the gap's upper half": "HSE06, DD-r²SCAN, HISS and r²SCAN"}, "the_lower_barrier_on_the_curves_is": {"the electron's": "HSE06, DD-r²SCAN, HISS and r²SCAN"}, "the_electron's_capture_is": {"not inverted": "HSE06, DD-r²SCAN, HISS and r²SCAN"}, "the_hole's_capture_is": {"inverted": "HSE06, DD-r²SCAN, HISS and r²SCAN"}, "range_of_λ_among_the_hybrids_as_percent_of_its_mean": 8}, "atoms_in_HSE06": {"orbital_that_takes_the_carrier": "By Löwdin's projections at x = 0.5 and one k-point, which can make like atoms differ, it has 66% on Ta1 (mostly d), and 2% on the half of the atoms that is furthest from the defect.", "bonds_and_near_distances_that_change_most_Å_from_-3_to_-4": ["O9–Hf3 2.261 → 2.836", "O6–Ta1 2.805 → 3.352", "Hf6–O2 3.090 → 2.670", "O7–Ta1 2.970 → 2.567", "O1–Hf5 2.959 → 2.689", "Hf3–O8 2.128 → 2.325"], "columns": "atom | place at x = 0, in Å from the defect's middle | move to x = 1, in Å | moments at x = 0 and 1, in μB | Bader charges likewise", "nearest_atoms": ["Ta1 | 0.00 0.00 0.00 | 0.09 -0.06 -0.15 | 0.00 0.66 | 1.62 1.35", "O1 | 1.37 0.49 -1.41 | 0.00 0.23 -0.22 | 0.00 0.04 | -1.36 -1.37", "O2 | -1.11 1.13 -1.30 | -0.06 -0.28 -0.27 | 0.00 0.02 | -1.37 -1.39", "O3 | 0.11 0.15 2.11 | 0.03 0.06 -0.15 | 0.00 0.01 | -1.37 -1.38", "O4 | 1.03 -1.81 0.73 | -0.03 -0.05 0.03 | 0.00 0.02 | -1.39 -1.40", "O5 | -1.55 -1.43 0.74 | -0.07 0.05 0.00 | 0.00 0.01 | -1.39 -1.40", "O6 | -2.21 1.17 1.28 | -0.19 0.14 0.37 | 0.00 0.02 | -1.39 -1.39", "Hf1 | 2.25 1.93 -0.21 | 0.02 0.02 -0.06 | 0.00 0.05 | 2.43 2.41", "O7 | 1.03 -2.05 -1.89 | -0.12 0.21 0.08 | 0.00 0.01 | -1.38 -1.40", "Hf2 | -0.42 2.15 2.02 | -0.05 -0.01 0.03 | 0.00 -0.01 | 2.53 2.47", "Hf3 | -2.75 2.20 -0.51 | 0.31 -0.22 0.17 | 0.00 0.05 | 2.77 2.51", "Hf4 | 2.05 -0.55 -3.05 | 0.01 0.04 -0.04 | 0.00 0.01 | 2.77 2.76", "Hf5 | -0.48 2.16 -3.01 | 0.04 -0.03 -0.02 | 0.00 0.01 | 2.77 2.77", "Hf6 | -3.12 -0.48 -3.01 | 0.04 0.08 0.06 | 0.00 0.00 | 2.77 2.77", "O8 | -4.17 3.17 0.74 | 0.00 -0.03 -0.05 | 0.00 0.00 | -1.41 -1.40", "O9 | -4.35 3.19 -1.77 | -0.11 0.10 -0.08 | 0.00 0.00 | -1.40 -1.37"]}, "curves_in_HSE06": {"columns": "x | Q in u½Å | the cell's energy in eV above its own minimum, of Ta_Hf(-3) | of Ta_Hf(-4). Brackets mark a point that the curve leaves out, as one charge's electrons are changing their state there or before it, and a dash one that wasn't obtained.", "points": ["-0.82 | -6.43 | 2.659 | –", "-0.65 | -5.07 | 1.446 | –", "-0.46 | -3.60 | 0.633 | –", "-0.30 | -2.37 | 0.244 | (1.082)", "0.00 | 0.00 | 0.000 | 0.653", "0.25 | 1.96 | 0.107 | 0.426", "0.50 | 3.91 | 0.340 | 0.236", "0.75 | 5.87 | 0.614 | 0.075", "1.00 | 7.82 | 0.928 | 0.000", "1.36 | 10.66 | 1.625 | 0.248", "1.55 | 12.11 | 2.186 | 0.625", "1.79 | 13.97 | 3.184 | 1.423", "2.02 | 15.82 | 4.548 | 2.621"]}, "host_crystal": {"primitive_cell_Å": ["0.0000 5.0301 0.0000", "0.0000 0.0000 5.0588", "5.2461 0.0000 0.0000"], "supercell_matrix": [[-2, 1, -1], [1, -2, -1], [-1, -2, 1]], "nearest_image_Å": 12.4, "means_over_directions_in_r²SCAN": {"optical_permittivity": 4.71, "static_permittivity": 21.6, "mean_longitudinal_optical_phonon_meV": 81}, "masses_of_one_band_and_valley_in_HSE06": {"electron": {"density_of_states": 1.9, "harmonic_mean": 1.8}, "hole": {"density_of_states": 3.5, "harmonic_mean": 1.9}}}, "run_times": ["HSE06 relaxation and search for lower electronic states in our DFT code, 3 runs (144 atoms): 35 to 67 s each on one H100.", "HSE06 in our DFT code: both charges' relaxations, the points of both curves, and the searches for lower electronic states (144 atoms): 249 s on one H100.", "HSE06 relaxation of the perfect supercell, and band edges in the primitive cell, in our DFT code (144 atoms): 20 s on one H200.", "HSE06 electron–phonon couplings with the band edges in our DFT code (144 atoms): 190 s on one H100.", "DD-r²SCAN in our DFT code: both charges' relaxations, the points of both curves, and the searches for lower electronic states (144 atoms): 435 s on one H100.", "DD-r²SCAN relaxation of the perfect supercell, and band edges in the primitive cell, in our DFT code (144 atoms): 23 s on one H200.", "HISS in our DFT code: both charges' relaxations, the points of both curves, and the searches for lower electronic states (144 atoms): 422 s on one H100.", "HISS relaxation of the perfect supercell, and band edges in the primitive cell, in our DFT code (144 atoms): 46 s on one H200.", "r²SCAN in our DFT code: both charges' relaxations, the points of both curves, and the searches for lower electronic states (144 atoms): 1,283 s on 32 vCPUs (Intel Xeon).", "r²SCAN relaxation of the perfect supercell, and band edges in the primitive cell, in our DFT code (144 atoms): 34 s on 32 vCPUs (AMD EPYC)."]}